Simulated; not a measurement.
{"material": "Mo₂B on AlN(000-1)", "family": "contacts to nitride semiconductors", "design": {"semiconductor": "AlN", "face": "(000-1)", "contact": "Mo2B"}, "name": "Mo₂B on AlN(000-1)", "semiconductor": "AlN", "semiconductor_face": "(000-1)", "contact": "Mo2B", "contact_structure": "relaxed from COD 1511240", "contact_space_group": "I4/mcm", "spin": "none, so any magnetic order is left out", "terminating_element": null, "segregated_element": null, "method": "Periodic cells of alternating semiconductor and contact, each with two interfaces and its own orientation of the contact, which takes the strain. The learned potential PET-MAD chose each cell's endings and arrangement. Our DFT code then relaxed all but the semiconductor's middle in r²SCAN (PAW, 480 eV). A barrier joins r²SCAN's Fermi level to the bulk's HSE06 band edges through the electrostatic potential in that middle, with spin–orbit coupling in the valence edge. It is the named face's, and the interface energy is the mean of that face's and the opposite one's. The interface energy is against the bulk semiconductor and the strained contact, whose strain energy is the learned potential's, at the chemical potentials given, which are in the middle of any range that is left free, and against the pure element for any added atoms. That with no reservoir has each cell at the potentials that favour it least, of those that the two crystals allow. A relaxation has settled once its forces are under 0.12 eV/Å and the next step promises under 0.03 eV, or once they are under 0.35 eV/Å and two steps have gained under 0.03 eV.", "check_against_measurements": {"summary": "This method failed its comparison with measurements on such contacts. Against published electron barriers of 13 contacts on GaN and AlN, it was 1.16 eV off (root mean square), though studies of n-type and p-type layers differ by more than that among themselves. Within one study, the difference between two contacts was 1.00 eV off, which is worse than the 0.42 eV of predicting none. AlGaN₂, BN, most compounds and interface energies are unchecked. That comparison came before the search was made to favour stoichiometric faces, and a rerun of most of its cases was still worse than predicting none. The calculated gaps of GaN and AlN are 3.15 and 5.61 eV, against a measured 3.43 (Liu et al., MRS Proceedings) and 6.02 (Physical Review B 82, 075208, 2010). So these values are this method's, and aren't known to be a real contact's.", "properties": {}}, "notes": ["on this polar face the barrier is rough, as the potential's slope in the semiconductor's middle is followed in a straight line to the face", "every interface is clean and at 0 K; the search lets the outer 3 to 4 Å of each crystal mix, which for a reactive metal can take up most or all of the contact, as that may be only 11 Å thick", "the search is short and can miss the lowest arrangement, and the barriers have no image lowering or band bending", "the k-mesh is shifted to leave out the zone's centre, so states at a band's very edge aren't sampled; a negative barrier means that the Fermi level lies in the band, and its size is rough", "VASP supplied the band edges' small steps from the k-mesh to the true extrema, and the spin–orbit shift", "in choosing the cells, any more or less N than a stoichiometric face has was priced at whichever end of the semiconductor's range of chemical potentials favours it least", "the search could add or remove outer atoms, so the element that meets the contact needn't be the one that usually ends this face"], "electron_barrier_eV": 2.31, "hole_barrier_eV": 3.3, "hse06_band_gap_eV": 5.61, "interface_energy_J_per_m2": 2.98, "interface_energy_with_no_reservoir_J_per_m2": 3.16, "values_are": "means over the cells", "cells_without_a_result": 0, "barrier_standard_error_eV": 0.17, "barrier_standard_error_is": "from these cells' scatter", "chemical_potentials_against_the_elements_eV": {"Al": -1.63, "N": -1.63, "Mo": -0.25, "B": -0.49}, "cells": [{"contact_face": "(301)", "contact_strains_percent": [1.6, -2.9], "area_angstrom2": 41.8, "formula": "Al45B16Mo26N45", "electron_barrier_eV": 1.94, "hole_barrier_eV": 3.67, "interface_energy_J_per_m2": 3.06, "rough_electron_barrier_at_the_opposite_face_eV": 2.38, "k_mesh": [6, 4, 1], "largest_force_eV_per_angstrom": 0.111, "relaxation_settled": true, "thickest_mixed_layer_angstrom": 0.0, "contact_atoms": 42, "contact_atoms_over_3.6_angstrom_from_the_semiconductors": 25, "structure_from_the_learned_potential": {"lattice_angstrom": [[4.659, 2.69, 0.0], [-6.212, 5.38, 0.0], [-2.114, 2.994, 34.557]], "species": ["Mo", "Mo", "B", "Mo", "B", "Mo", "Mo", "Mo", "B", "Mo", "Mo", "B", "B", "Al", "Al", "Al", "Al", "Al", "N", "N", "N", "N", "N", "Al", "Al", "Al", "Al", "Al", "N", "N", "N", "N", "N", "Al", "Al", "Al", "Al", "Al", "N", "N", "N", "N", "N", "Al", "Al", "Al", "Al", "Al", "N", "N", "N", "N", "N", "Al", "Al", "Al", "Al", "Al", "N", "N", "N", "N", "N", "Al", "Al", "Al", "Al", "Al", "N", "N", "N", "N", "N", "Al", "Al", "Al", "Al", "Al", "N", "N", "N", "N", "N", "Al", "Al", "Al", "Al", "Al", "N", "N", "N", "N", "N", "Al", "Al", "Al", "Al", "Al", "N", "N", "N", "N", "N", "B", "B", "Mo", "Mo", "B", "Mo", "Mo", "B", "Mo", "Mo", "B", "Mo", "Mo", "B", "Mo", "Mo", "B", "Mo", "Mo", "B", "Mo", "Mo", "B", "Mo", "Mo", "B", "Mo", "Mo", "B"], "cartesian_positions_angstrom": [[-2.959, 7.122, -14.847], [-1.76, 1.807, -14.724], [-0.681, 6.968, -14.359], [-1.429, 4.673, -14.232], [0.001, 0.407, -13.711], [0.665, 2.806, -13.618], [0.994, 5.687, -13.212], [-4.092, 5.757, -12.967], [-1.456, 2.946, -12.544], [3.08, 3.39, -12.296], [-1.522, 6.529, -12.281], [-0.551, 4.398, -12.229], [-2.316, 4.449, -12.198], [1.485, 2.623, -10.347], [-1.561, 2.753, -10.297], [-3.12, 5.359, -10.232], [0.064, 5.338, -10.242], [0.029, 0.041, -10.173], [3.067, 3.611, -9.762], [-1.525, 6.275, -9.725], [0.005, 3.553, -9.64], [-4.64, 6.275, -9.617], [-3.098, 3.58, -9.617], [3.086, 3.595, -7.773], [-1.546, 6.274, -7.746], [0.0, 3.576, -7.731], [1.563, 0.906, -7.714], [-3.101, 3.58, -7.716], [4.647, 2.694, -7.213], [-0.006, 5.377, -7.176], [-3.094, 5.382, -7.176], [-1.55, 2.676, -7.172], [1.561, 2.696, -7.171], [-3.101, 5.38, -5.258], [-1.55, 2.684, -5.258], [-0.001, 5.379, -5.258], [-0.006, 0.002, -5.271], [1.556, 2.693, -5.257], [1.55, 0.893, -4.699], [-3.105, 3.585, -4.693], [-1.552, 6.281, -4.692], [3.108, 3.583, -4.686], [0.0, 3.586, -4.689], [1.553, 0.897, -2.781], [-3.106, 3.586, -2.781], [-1.553, 6.276, -2.781], [3.106, 3.586, -2.781], [0.0, 3.586, -2.781], [-3.106, 5.38, -2.193], [-1.553, 2.69, -2.193], [0.0, 5.38, -2.193], [0.0, 0.0, -2.193], [1.553, 2.69, -2.193], [-3.106, 5.38, -0.294], [-1.553, 2.69, -0.294], [0.0, 5.38, -0.294], [0.0, 0.0, -0.294], [1.553, 2.69, -0.294], [1.553, 0.897, 0.294], [-3.106, 3.586, 0.294], [-1.553, 6.276, 0.294], [3.106, 3.586, 0.294], [0.0, 3.586, 0.294], [1.553, 0.897, 2.193], [-3.106, 3.586, 2.193], [-1.553, 6.276, 2.193], [3.106, 3.586, 2.193], [0.0, 3.586, 2.193], [-3.106, 5.38, 2.781], [-1.553, 2.69, 2.781], [0.0, 5.38, 2.781], [0.0, 0.0, 2.781], [1.553, 2.69, 2.781], [-3.104, 5.375, 4.666], [-1.552, 2.693, 4.669], [0.004, 5.373, 4.668], [-0.001, 0.003, 4.67], [1.551, 2.696, 4.668], [1.557, 0.903, 5.267], [-3.107, 3.58, 5.293], [-1.548, 6.27, 5.27], [3.101, 3.595, 5.286], [-0.003, 3.584, 5.308], [1.555, 0.908, 7.136], [-1.541, 6.265, 7.139], [3.099, 3.604, 7.166], [-3.109, 3.574, 7.176], [-0.004, 3.584, 7.201], [-1.552, 8.066, 7.714], [-3.107, 5.381, 7.751], [1.564, 2.688, 7.809], [-0.002, 5.375, 7.832], [-1.561, 2.7, 7.86], [4.646, 2.683, 9.552], [-3.115, 5.386, 9.59], [1.635, 2.676, 9.682], [0.006, 5.389, 9.722], [-1.61, 2.711, 9.76], [-1.604, 6.304, 10.202], [-4.704, 6.241, 10.261], [3.172, 3.557, 10.309], [0.054, 3.546, 10.341], [-3.141, 3.654, 10.384], [-1.574, 6.316, 11.708], [0.483, 3.882, 11.783], [-0.051, 1.612, 11.925], [-4.261, 4.915, 12.017], [-0.34, 5.441, 12.53], [2.443, 2.718, 12.728], [-2.781, 2.713, 12.796], [-1.541, 7.671, 13.174], [-2.366, 5.461, 13.632], [-0.318, 3.595, 13.786], [-1.016, 1.387, 14.0], [1.257, 1.159, 14.512], [0.122, 6.492, 14.556], [-2.311, 3.597, 15.05], [3.672, 2.141, 15.378], [1.675, 4.015, 15.353], [-3.253, 5.264, 15.792], [-0.568, 2.334, 16.19], [-1.008, 5.018, 16.36], [1.684, 2.094, 16.718], [-3.253, 3.353, 17.196], [-5.233, 5.213, 17.091], [0.729, 3.76, 17.479], [-2.801, 6.248, 17.941], [2.96, 3.559, 17.995], [-0.583, 6.067, 18.624], [0.659, 1.857, 18.837], [-1.25, 3.798, 18.83], [-1.449, 7.588, 19.252]]}, "structure_relaxed_in_r2scan": {"lattice_angstrom": [[4.659, 2.69, 0.0], [-6.212, 5.38, 0.0], [-2.276, 2.866, 34.675]], "species": ["Mo", "Mo", "B", "Mo", "B", "Mo", "Mo", "Mo", "B", "Mo", "Mo", "B", "B", "Al", "Al", "Al", "Al", "Al", "N", "N", "N", "N", "N", "Al", "Al", "Al", "Al", "Al", "N", "N", "N", "N", "N", "Al", "Al", "Al", "Al", "Al", "N", "N", "N", "N", "N", "Al", "Al", "Al", "Al", "Al", "N", "N", "N", "N", "N", "Al", "Al", "Al", "Al", "Al", "N", "N", "N", "N", "N", "Al", "Al", "Al", "Al", "Al", "N", "N", "N", "N", "N", "Al", "Al", "Al", "Al", "Al", "N", "N", "N", "N", "N", "Al", "Al", "Al", "Al", "Al", "N", "N", "N", "N", "N", "Al", "Al", "Al", "Al", "Al", "N", "N", "N", "N", "N", "B", "B", "Mo", "Mo", "B", "Mo", "Mo", "B", "Mo", "Mo", "B", "Mo", "Mo", "B", "Mo", "Mo", "B", "Mo", "Mo", "B", "Mo", "Mo", "B", "Mo", "Mo", "B", "Mo", "Mo", "B"], "cartesian_positions_angstrom": [[-2.868, 7.16, -14.949], [-1.687, 1.787, -14.744], [-0.605, 6.989, -14.459], [-1.331, 4.665, -14.294], [0.101, 0.475, -13.782], [0.718, 2.838, -13.686], [1.113, 5.721, -13.29], [-3.978, 5.751, -13.061], [-1.357, 2.977, -12.585], [3.12, 3.358, -12.318], [-1.488, 6.656, -12.434], [-0.462, 4.469, -12.282], [-2.214, 4.499, -12.259], [1.496, 2.628, -10.351], [-1.549, 2.768, -10.327], [-3.117, 5.38, -10.3], [0.039, 5.346, -10.261], [0.035, 0.014, -10.196], [3.073, 3.617, -9.768], [-1.532, 6.263, -9.665], [0.015, 3.555, -9.631], [-4.647, 6.279, -9.615], [-3.104, 3.586, -9.64], [3.088, 3.598, -7.81], [-1.548, 6.269, -7.76], [0.005, 3.575, -7.754], [1.563, 0.903, -7.739], [-3.103, 3.584, -7.758], [4.643, 2.696, -7.194], [0.001, 5.375, -7.163], [-3.1, 5.378, -7.16], [-1.552, 2.68, -7.17], [1.566, 2.696, -7.163], [-3.103, 5.378, -5.267], [-1.552, 2.684, -5.273], [0.0, 5.379, -5.269], [-0.008, 0.003, -5.282], [1.558, 2.693, -5.269], [1.55, 0.895, -4.684], [-3.104, 3.584, -4.677], [-1.553, 6.281, -4.68], [3.107, 3.586, -4.673], [0.0, 3.585, -4.678], [1.553, 0.897, -2.781], [-3.106, 3.586, -2.781], [-1.553, 6.276, -2.781], [3.106, 3.586, -2.781], [0.0, 3.586, -2.781], [-3.106, 5.38, -2.193], [-1.553, 2.69, -2.193], [0.0, 5.38, -2.193], [0.0, 0.0, -2.193], [1.553, 2.69, -2.193], [-3.106, 5.38, -0.294], [-1.553, 2.69, -0.294], [0.0, 5.38, -0.294], [0.0, 0.0, -0.294], [1.553, 2.69, -0.294], [1.553, 0.897, 0.294], [-3.106, 3.586, 0.294], [-1.553, 6.276, 0.294], [3.106, 3.586, 0.294], [0.0, 3.586, 0.294], [1.553, 0.897, 2.193], [-3.106, 3.586, 2.193], [-1.553, 6.276, 2.193], [3.106, 3.586, 2.193], [0.0, 3.586, 2.193], [-3.106, 5.38, 2.781], [-1.553, 2.69, 2.781], [0.0, 5.38, 2.781], [0.0, 0.0, 2.781], [1.553, 2.69, 2.781], [-3.106, 5.377, 4.677], [-1.551, 2.695, 4.682], [0.003, 5.375, 4.678], [-0.003, 0.005, 4.683], [1.552, 2.698, 4.681], [1.556, 0.904, 5.255], [-3.107, 3.582, 5.275], [-1.55, 6.272, 5.253], [3.101, 3.598, 5.275], [-0.001, 3.587, 5.293], [1.555, 0.911, 7.146], [-1.544, 6.268, 7.14], [3.1, 3.609, 7.18], [-3.107, 3.58, 7.176], [0.0, 3.588, 7.208], [-1.551, 8.065, 7.688], [-3.108, 5.383, 7.721], [1.565, 2.689, 7.776], [-0.003, 5.388, 7.79], [-1.56, 2.71, 7.818], [4.646, 2.692, 9.555], [-3.125, 5.382, 9.593], [1.638, 2.674, 9.696], [0.011, 5.41, 9.709], [-1.582, 2.721, 9.759], [-1.616, 6.299, 10.178], [-4.704, 6.235, 10.224], [3.182, 3.59, 10.237], [0.072, 3.597, 10.244], [-3.138, 3.648, 10.337], [-1.699, 6.316, 11.704], [0.482, 3.666, 11.709], [-0.066, 1.401, 12.083], [-4.237, 4.886, 12.032], [-0.46, 5.576, 12.618], [2.436, 2.634, 12.798], [-2.885, 2.596, 12.791], [-1.502, 7.48, 13.192], [-2.428, 5.359, 13.686], [-0.312, 3.604, 13.717], [-1.261, 1.566, 14.141], [1.099, 1.073, 14.528], [0.156, 6.456, 14.656], [-2.226, 3.238, 14.926], [3.615, 2.127, 15.325], [1.545, 3.856, 15.472], [-3.46, 5.454, 15.885], [-0.588, 2.226, 16.288], [-1.162, 4.901, 16.32], [1.711, 1.828, 16.723], [-3.31, 3.296, 17.161], [-5.337, 5.063, 17.183], [0.593, 3.76, 17.578], [-2.827, 6.122, 18.002], [2.835, 3.456, 18.046], [-0.636, 5.924, 18.677], [0.592, 1.754, 18.877], [-1.336, 3.704, 18.869], [-1.535, 7.492, 19.326]]}}, {"contact_face": "(101)", "contact_strains_percent": [-0.7, -2.9], "area_angstrom2": 58.5, "formula": "Al63B25Mo48N63", "electron_barrier_eV": 2.74, "hole_barrier_eV": 2.87, "interface_energy_J_per_m2": 2.83, "rough_electron_barrier_at_the_opposite_face_eV": 2.59, "k_mesh": [6, 4, 1], "largest_force_eV_per_angstrom": 0.087, "relaxation_settled": true, "thickest_mixed_layer_angstrom": 0.0, "contact_atoms": 73, "contact_atoms_over_3.6_angstrom_from_the_semiconductors": 54, "structure_from_the_learned_potential": {"lattice_angstrom": [[4.659, 2.69, 0.0], [-7.765, 8.069, 0.0], [1.524, -1.35, 37.771]], "species": ["Mo", "Mo", "Mo", "B", "B", "B", "Mo", "Mo", "Mo", "Mo", "Mo", "Mo", "B", "B", "B", "Mo", "Mo", "Mo", "B", "Al", "Al", "Al", "Al", "Al", "Al", "Al", "N", "N", "N", "N", "N", "N", "N", "Al", "Al", "Al", "Al", "Al", "Al", "Al", "N", "N", "N", "N", "N", "N", "N", "Al", "Al", "Al", "Al", "Al", "Al", "Al", "N", "N", "N", "N", "N", "N", "N", "Al", "Al", "Al", "Al", "Al", "Al", "Al", "N", "N", "N", "N", "N", "N", "N", "Al", "Al", "Al", "Al", "Al", "Al", "Al", "N", "N", "N", "N", "N", "N", "N", "Al", "Al", "Al", "Al", "Al", "Al", "Al", "N", "N", "N", "N", "N", "N", "N", "Al", "Al", "Al", "Al", "Al", "Al", "Al", "N", "N", "N", "N", "N", "N", "N", "Al", "Al", "Al", "Al", "Al", "Al", "Al", "N", "N", "N", "N", "N", "N", "N", "Al", "Al", "Al", "Al", "Al", "Al", "Al", "N", "N", "N", "N", "N", "N", "N", "B", "Mo", "Mo", "Mo", "Mo", "Mo", "Mo", "B", "B", "Mo", "Mo", "Mo", "B", "B", "B", "Mo", "Mo", "Mo", "Mo", "Mo", "Mo", "B", "B", "B", "Mo", "Mo", "Mo", "Mo", "Mo", "Mo", "B", "B", "B", "Mo", "Mo", "Mo", "Mo", "Mo", "Mo", "B", "B", "B", "Mo", "Mo", "Mo", "Mo", "Mo", "Mo", "B", "B", "B", "Mo", "Mo", "Mo"], "cartesian_positions_angstrom": [[-2.222, 5.527, -14.78], [-6.4, 7.332, -14.789], [1.914, 3.762, -14.725], [-4.093, 6.844, -14.377], [-0.47, 0.604, -14.302], [0.096, 5.06, -14.257], [-4.491, 9.249, -14.304], [-0.303, 7.407, -14.202], [-0.834, 2.968, -14.072], [-2.59, 7.825, -12.952], [1.087, 1.499, -12.835], [-3.07, 3.353, -12.745], [-3.447, 5.693, -12.77], [0.733, 3.926, -12.702], [-2.928, 10.116, -12.638], [-1.193, 5.351, -12.448], [-5.248, 7.068, -12.447], [3.033, 3.395, -12.314], [-4.39, 9.192, -12.116], [-3.134, 5.374, -10.397], [-1.525, 2.763, -10.361], [-1.6, 8.066, -10.33], [-7.704, 8.029, -10.274], [1.501, 2.647, -10.223], [0.088, 5.314, -10.169], [-4.638, 8.189, -10.112], [3.108, 3.603, -9.79], [-1.541, 6.235, -9.774], [-4.67, 6.302, -9.776], [-3.085, 3.609, -9.679], [-0.0, 3.552, -9.606], [1.515, 0.907, -9.561], [-3.062, 8.986, -9.553], [3.107, 3.591, -7.772], [-1.554, 6.267, -7.788], [-4.663, 6.275, -7.783], [-3.095, 3.593, -7.749], [-0.002, 3.572, -7.711], [-3.09, 8.973, -7.682], [1.536, 0.901, -7.679], [-3.106, 5.389, -7.212], [-0.001, 5.384, -7.204], [-1.53, 8.049, -7.19], [-1.56, 2.68, -7.178], [-4.659, 8.054, -7.176], [1.569, 2.705, -7.165], [4.636, 2.701, -7.144], [-4.657, 8.06, -5.258], [-3.105, 5.384, -5.276], [-1.542, 8.06, -5.266], [-1.556, 2.686, -5.26], [-0.001, 5.384, -5.273], [-0.008, 0.005, -5.242], [1.56, 2.698, -5.253], [1.556, 0.898, -4.692], [-4.656, 6.27, -4.69], [-3.101, 8.96, -4.697], [-3.109, 3.59, -4.7], [-1.554, 6.271, -4.694], [3.104, 3.591, -4.674], [-0.002, 3.589, -4.697], [1.553, 0.897, -2.781], [-4.659, 6.276, -2.781], [-3.106, 8.966, -2.781], [-3.106, 3.586, -2.781], [-1.553, 6.276, -2.781], [3.106, 3.586, -2.781], [0.0, 3.586, -2.781], [-4.659, 8.069, -2.193], [-3.106, 5.38, -2.193], [-1.553, 8.069, -2.193], [-1.553, 2.69, -2.193], [0.0, 5.38, -2.193], [0.0, 0.0, -2.193], [1.553, 2.69, -2.193], [-4.659, 8.069, -0.294], [-3.106, 5.38, -0.294], [-1.553, 8.069, -0.294], [-1.553, 2.69, -0.294], [0.0, 5.38, -0.294], [0.0, 0.0, -0.294], [1.553, 2.69, -0.294], [1.553, 0.897, 0.294], [-4.659, 6.276, 0.294], [-3.106, 8.966, 0.294], [-3.106, 3.586, 0.294], [-1.553, 6.276, 0.294], [3.106, 3.586, 0.294], [0.0, 3.586, 0.294], [1.553, 0.897, 2.193], [-4.659, 6.276, 2.193], [-3.106, 8.966, 2.193], [-3.106, 3.586, 2.193], [-1.553, 6.276, 2.193], [3.106, 3.586, 2.193], [0.0, 3.586, 2.193], [-4.659, 8.069, 2.781], [-3.106, 5.38, 2.781], [-1.553, 8.069, 2.781], [-1.553, 2.69, 2.781], [0.0, 5.38, 2.781], [0.0, 0.0, 2.781], [1.553, 2.69, 2.781], [-4.656, 8.069, 4.675], [-3.104, 5.384, 4.679], [-1.552, 8.068, 4.671], [-1.554, 2.69, 4.674], [-0.003, 5.384, 4.675], [0.003, -0.001, 4.676], [1.556, 2.685, 4.672], [1.558, 0.889, 5.285], [-4.665, 6.274, 5.284], [-3.1, 8.961, 5.282], [-3.11, 3.592, 5.277], [-1.555, 6.283, 5.301], [3.105, 3.584, 5.27], [0.003, 3.589, 5.262], [0.007, 3.585, 7.142], [3.096, 3.578, 7.157], [-3.113, 3.593, 7.162], [-4.668, 6.277, 7.168], [-3.092, 8.97, 7.168], [-6.205, 8.951, 7.18], [-1.553, 6.291, 7.202], [-1.55, 2.695, 7.728], [4.647, 2.688, 7.766], [1.542, 2.674, 7.763], [-3.126, 5.393, 7.787], [0.003, 5.371, 7.782], [-4.62, 8.056, 7.789], [-1.552, 8.092, 7.851], [-1.512, 2.699, 9.587], [-3.145, 5.424, 9.654], [-0.023, 0.034, 9.649], [1.529, 2.614, 9.651], [0.002, 5.333, 9.666], [-4.575, 8.097, 9.662], [-1.572, 8.103, 9.766], [-3.085, 3.606, 10.158], [3.044, 3.598, 10.175], [-6.168, 8.883, 10.177], [-1.553, 6.272, 10.21], [0.012, 3.542, 10.286], [-3.105, 9.058, 10.402], [-4.68, 6.299, 10.465], [-2.858, 3.634, 11.653], [-6.049, 7.648, 11.976], [2.433, 4.063, 12.104], [-1.724, 5.894, 12.214], [-0.365, 3.417, 12.495], [-3.863, 9.524, 12.532], [-4.396, 5.384, 12.565], [0.574, 5.486, 12.647], [0.013, 0.913, 12.662], [1.573, 1.942, 13.849], [-2.091, 8.18, 13.876], [-2.551, 3.756, 13.97], [-7.11, 7.883, 14.008], [1.145, 4.311, 14.041], [-2.948, 6.072, 14.151], [-4.81, 7.429, 14.381], [3.45, 3.85, 14.502], [-0.627, 5.655, 14.578], [-4.336, 5.076, 15.716], [-3.825, 9.531, 15.644], [-0.185, 3.255, 15.693], [-2.043, 4.576, 16.179], [-1.535, 9.08, 16.094], [2.097, 2.762, 16.161], [-2.433, 6.955, 16.286], [1.191, 0.651, 16.218], [1.72, 5.133, 16.291], [-4.676, 7.379, 17.561], [3.633, 3.775, 17.584], [-0.514, 5.576, 17.597], [-0.887, 7.945, 17.69], [-5.039, 9.736, 17.644], [-1.402, 3.458, 17.68], [-2.758, 9.242, 18.139], [0.877, 2.952, 18.17], [-3.263, 4.75, 18.169], [-2.259, 6.877, 19.326], [-6.403, 8.668, 19.335], [1.892, 5.07, 19.351], [0.024, 6.369, 19.82], [-4.122, 8.173, 19.819], [-0.49, 1.888, 19.85], [-5.014, 6.052, 19.906], [3.267, 2.463, 19.926], [-0.863, 4.243, 19.926], [-2.576, 9.202, 21.203], [1.048, 2.885, 21.277], [-3.106, 4.69, 21.228], [-3.49, 7.064, 21.29], [0.149, 0.783, 21.369], [0.668, 5.256, 21.339], [-5.332, 8.376, 21.832], [-1.708, 2.064, 21.849], [-1.198, 6.556, 21.8]]}, "structure_relaxed_in_r2scan": {"lattice_angstrom": [[4.659, 2.69, 0.0], [-7.765, 8.069, 0.0], [1.628, -1.391, 37.805]], "species": ["Mo", "Mo", "Mo", "B", "B", "B", "Mo", "Mo", "Mo", "Mo", "Mo", "Mo", "B", "B", "B", "Mo", "Mo", "Mo", "B", "Al", "Al", "Al", "Al", "Al", "Al", "Al", "N", "N", "N", "N", "N", "N", "N", "Al", "Al", "Al", "Al", "Al", "Al", "Al", "N", "N", "N", "N", "N", "N", "N", "Al", "Al", "Al", "Al", "Al", "Al", "Al", "N", "N", "N", "N", "N", "N", "N", "Al", "Al", "Al", "Al", "Al", "Al", "Al", "N", "N", "N", "N", "N", "N", "N", "Al", "Al", "Al", "Al", "Al", "Al", "Al", "N", "N", "N", "N", "N", "N", "N", "Al", "Al", "Al", "Al", "Al", "Al", "Al", "N", "N", "N", "N", "N", "N", "N", "Al", "Al", "Al", "Al", "Al", "Al", "Al", "N", "N", "N", "N", "N", "N", "N", "Al", "Al", "Al", "Al", "Al", "Al", "Al", "N", "N", "N", "N", "N", "N", "N", "Al", "Al", "Al", "Al", "Al", "Al", "Al", "N", "N", "N", "N", "N", "N", "N", "B", "Mo", "Mo", "Mo", "Mo", "Mo", "Mo", "B", "B", "Mo", "Mo", "Mo", "B", "B", "B", "Mo", "Mo", "Mo", "Mo", "Mo", "Mo", "B", "B", "B", "Mo", "Mo", "Mo", "Mo", "Mo", "Mo", "B", "B", "B", "Mo", "Mo", "Mo", "Mo", "Mo", "Mo", "B", "B", "B", "Mo", "Mo", "Mo", "Mo", "Mo", "Mo", "B", "B", "B", "Mo", "Mo", "Mo"], "cartesian_positions_angstrom": [[-2.22, 5.607, -14.799], [-6.41, 7.42, -14.812], [1.922, 3.818, -14.777], [-4.088, 6.926, -14.438], [-0.468, 0.682, -14.344], [0.112, 5.145, -14.31], [-4.464, 9.348, -14.358], [-0.308, 7.501, -14.218], [-0.831, 3.032, -14.124], [-2.583, 7.917, -12.996], [1.082, 1.623, -12.917], [-3.045, 3.436, -12.831], [-3.459, 5.796, -12.784], [0.732, 4.016, -12.788], [-2.956, 10.198, -12.656], [-1.238, 5.358, -12.489], [-5.282, 7.122, -12.554], [2.994, 3.451, -12.358], [-4.43, 9.244, -12.145], [-3.118, 5.346, -10.361], [-1.566, 2.822, -10.381], [-1.588, 8.079, -10.351], [-7.701, 8.041, -10.32], [1.491, 2.625, -10.251], [0.094, 5.337, -10.197], [-4.625, 8.156, -10.152], [3.097, 3.619, -9.819], [-1.534, 6.255, -9.753], [-4.651, 6.28, -9.731], [-3.105, 3.605, -9.593], [0.003, 3.566, -9.624], [1.535, 0.884, -9.567], [-3.067, 8.994, -9.569], [3.106, 3.599, -7.825], [-1.552, 6.272, -7.801], [-4.659, 6.27, -7.794], [-3.103, 3.591, -7.726], [-0.005, 3.578, -7.743], [-3.093, 8.978, -7.712], [1.541, 0.897, -7.706], [-3.102, 5.394, -7.18], [-0.012, 5.379, -7.172], [-1.537, 8.056, -7.176], [-1.553, 2.676, -7.168], [-4.658, 8.056, -7.165], [1.569, 2.707, -7.174], [4.633, 2.707, -7.151], [-4.657, 8.062, -5.267], [-3.105, 5.388, -5.276], [-1.544, 8.063, -5.273], [-1.552, 2.683, -5.269], [-0.006, 5.382, -5.272], [-0.012, 0.008, -5.26], [1.561, 2.699, -5.271], [1.554, 0.9, -4.686], [-4.658, 6.274, -4.676], [-3.102, 8.966, -4.686], [-3.106, 3.589, -4.689], [-1.554, 6.276, -4.676], [3.103, 3.59, -4.666], [0.001, 3.587, -4.684], [1.553, 0.897, -2.781], [-4.659, 6.276, -2.781], [-3.106, 8.966, -2.781], [-3.106, 3.586, -2.781], [-1.553, 6.276, -2.781], [3.106, 3.586, -2.781], [0.0, 3.586, -2.781], [-4.659, 8.069, -2.193], [-3.106, 5.38, -2.193], [-1.553, 8.069, -2.193], [-1.553, 2.69, -2.193], [0.0, 5.38, -2.193], [0.0, 0.0, -2.193], [1.553, 2.69, -2.193], [-4.659, 8.069, -0.294], [-3.106, 5.38, -0.294], [-1.553, 8.069, -0.294], [-1.553, 2.69, -0.294], [0.0, 5.38, -0.294], [0.0, 0.0, -0.294], [1.553, 2.69, -0.294], [1.553, 0.897, 0.294], [-4.659, 6.276, 0.294], [-3.106, 8.966, 0.294], [-3.106, 3.586, 0.294], [-1.553, 6.276, 0.294], [3.106, 3.586, 0.294], [0.0, 3.586, 0.294], [1.553, 0.897, 2.193], [-4.659, 6.276, 2.193], [-3.106, 8.966, 2.193], [-3.106, 3.586, 2.193], [-1.553, 6.276, 2.193], [3.106, 3.586, 2.193], [0.0, 3.586, 2.193], [-4.659, 8.069, 2.781], [-3.106, 5.38, 2.781], [-1.553, 8.069, 2.781], [-1.553, 2.69, 2.781], [0.0, 5.38, 2.781], [0.0, 0.0, 2.781], [1.553, 2.69, 2.781], [-4.653, 8.07, 4.684], [-3.1, 5.385, 4.684], [-1.548, 8.066, 4.677], [-1.55, 2.69, 4.683], [0.002, 5.386, 4.682], [0.007, -0.0, 4.682], [1.558, 2.684, 4.678], [1.562, 0.891, 5.276], [-4.66, 6.273, 5.27], [-3.093, 8.964, 5.268], [-3.104, 3.596, 5.267], [-1.549, 6.282, 5.293], [3.109, 3.582, 5.258], [0.009, 3.59, 5.252], [0.02, 3.584, 7.142], [3.103, 3.574, 7.158], [-3.107, 3.597, 7.164], [-4.658, 6.273, 7.164], [-3.08, 8.971, 7.165], [-6.204, 8.952, 7.187], [-1.546, 6.294, 7.209], [-1.542, 2.695, 7.691], [4.652, 2.685, 7.752], [1.554, 2.675, 7.751], [-3.115, 5.396, 7.772], [0.011, 5.369, 7.755], [-4.616, 8.056, 7.739], [-1.541, 8.094, 7.83], [-1.516, 2.687, 9.559], [-3.134, 5.432, 9.67], [-0.018, 0.027, 9.668], [1.537, 2.621, 9.671], [0.016, 5.324, 9.66], [-4.571, 8.096, 9.616], [-1.563, 8.115, 9.776], [-3.064, 3.6, 10.103], [3.049, 3.616, 10.158], [-6.152, 8.878, 10.139], [-1.528, 6.273, 10.193], [-0.006, 3.533, 10.241], [-3.122, 9.038, 10.347], [-4.663, 6.32, 10.424], [-2.97, 3.738, 11.584], [-5.853, 7.715, 11.997], [2.633, 4.064, 12.172], [-1.623, 5.921, 12.221], [-0.162, 3.412, 12.46], [-3.713, 9.52, 12.534], [-4.25, 5.488, 12.568], [0.623, 5.528, 12.615], [0.176, 0.896, 12.629], [1.719, 1.965, 13.805], [-1.938, 8.169, 13.855], [-2.38, 3.733, 13.867], [-6.949, 7.885, 14.01], [1.304, 4.33, 14.031], [-2.785, 6.053, 14.188], [-4.65, 7.446, 14.418], [3.625, 3.837, 14.5], [-0.48, 5.664, 14.556], [-4.218, 5.09, 15.704], [-3.683, 9.543, 15.664], [-0.056, 3.279, 15.676], [-1.919, 4.601, 16.136], [-1.408, 9.093, 16.085], [2.234, 2.792, 16.128], [-2.293, 6.972, 16.296], [1.359, 0.676, 16.221], [1.874, 5.165, 16.272], [-4.54, 7.372, 17.559], [3.774, 3.768, 17.566], [-0.381, 5.569, 17.58], [-0.739, 7.936, 17.701], [-4.875, 9.727, 17.666], [-1.239, 3.438, 17.69], [-2.591, 9.258, 18.133], [1.05, 2.972, 18.125], [-3.103, 4.753, 18.143], [-2.144, 6.89, 19.325], [-6.291, 8.71, 19.33], [1.999, 5.098, 19.347], [0.147, 6.415, 19.804], [-4.002, 8.211, 19.782], [-0.375, 1.949, 19.817], [-4.866, 6.083, 19.903], [3.4, 2.513, 19.926], [-0.727, 4.29, 19.909], [-2.446, 9.203, 21.16], [1.175, 2.908, 21.254], [-2.97, 4.7, 21.223], [-3.347, 7.07, 21.301], [0.278, 0.802, 21.369], [0.804, 5.27, 21.347], [-5.204, 8.387, 21.793], [-1.571, 2.096, 21.833], [-1.051, 6.575, 21.794]]}}, {"contact_face": "(110)", "contact_strains_percent": [3.0, -1.9], "area_angstrom2": 75.2, "formula": "Al81B35Mo63N81", "electron_barrier_eV": 2.23, "hole_barrier_eV": 3.38, "interface_energy_J_per_m2": 3.07, "rough_electron_barrier_at_the_opposite_face_eV": 2.29, "k_mesh": [4, 4, 1], "largest_force_eV_per_angstrom": 0.112, "relaxation_settled": true, "thickest_mixed_layer_angstrom": 0.0, "contact_atoms": 98, "contact_atoms_over_3.6_angstrom_from_the_semiconductors": 69, "structure_from_the_learned_potential": {"lattice_angstrom": [[9.318, 0.0, 0.0], [4.659, 8.069, 0.0], [-1.547, 3.241, 38.506]], "species": ["Mo", "Mo", "Mo", "Mo", "Mo", "Mo", "Mo", "Mo", "Mo", "Mo", "Mo", "Mo", "B", "B", "B", "B", "B", "B", "B", "B", "B", "Mo", "Mo", "Mo", "Al", "Al", "Al", "Al", "Al", "Al", "Al", "Al", "Al", "N", "N", "N", "N", "N", "N", "N", "N", "N", "Al", "Al", "Al", "Al", "Al", "Al", "Al", "Al", "Al", "N", "N", "N", "N", "N", "N", "N", "N", "N", "Al", "Al", "Al", "Al", "Al", "Al", "Al", "Al", "Al", "N", "N", "N", "N", "N", "N", "N", "N", "N", "Al", "Al", "Al", "Al", "Al", "Al", "Al", "Al", "Al", "N", "N", "N", "N", "N", "N", "N", "N", "N", "Al", "Al", "Al", "Al", "Al", "Al", "Al", "Al", "Al", "N", "N", "N", "N", "N", "N", "N", "N", "N", "Al", "Al", "Al", "Al", "Al", "Al", "Al", "Al", "Al", "N", "N", "N", "N", "N", "N", "N", "N", "N", "Al", "Al", "Al", "Al", "Al", "Al", "Al", "Al", "Al", "N", "N", "N", "N", "N", "N", "N", "N", "N", "Al", "Al", "Al", "Al", "Al", "Al", "Al", "Al", "Al", "N", "N", "N", "N", "N", "N", "N", "N", "N", "Al", "Al", "Al", "Al", "Al", "Al", "Al", "Al", "Al", "N", "N", "N", "N", "N", "N", "N", "N", "N", "B", "B", "Mo", "Mo", "Mo", "Mo", "Mo", "Mo", "Mo", "Mo", "Mo", "Mo", "Mo", "Mo", "B", "B", "B", "B", "B", "B", "B", "B", "Mo", "Mo", "Mo", "Mo", "Mo", "Mo", "Mo", "Mo", "Mo", "Mo", "Mo", "Mo", "Mo", "Mo", "Mo", "Mo", "B", "B", "B", "B", "B", "B", "B", "B", "Mo", "Mo", "Mo", "Mo", "Mo", "Mo", "Mo", "Mo", "Mo", "Mo", "Mo", "Mo", "Mo", "Mo", "Mo", "Mo", "B", "B", "B", "B", "B", "B", "B", "B", "Mo", "Mo", "Mo", "Mo"], "cartesian_positions_angstrom": [[6.217, 4.152, -14.662], [3.906, 0.128, -14.652], [8.527, 0.127, -14.652], [10.874, 4.22, -14.644], [6.214, 1.431, -14.5], [8.548, 5.465, -14.493], [3.882, 5.464, -14.493], [1.557, 1.478, -14.268], [6.217, 6.96, -13.269], [10.874, 6.97, -13.207], [3.739, 2.79, -13.045], [8.69, 2.788, -13.048], [5.311, 4.847, -12.711], [7.122, 4.845, -12.708], [7.601, 0.745, -12.61], [4.827, 0.747, -12.606], [3.048, 0.656, -12.602], [9.38, 0.654, -12.604], [9.965, 4.876, -12.569], [11.78, 4.878, -12.569], [10.872, 3.348, -12.498], [6.216, 2.812, -12.19], [8.489, 6.677, -12.134], [3.948, 6.676, -12.135], [6.215, 5.359, -10.548], [6.212, 0.01, -10.36], [10.873, 2.719, -10.35], [9.318, 0.112, -10.196], [3.109, 0.112, -10.197], [4.573, 2.638, -10.179], [7.855, 2.636, -10.177], [12.337, 5.31, -10.175], [9.408, 5.309, -10.174], [4.655, 6.27, -9.824], [7.773, 6.272, -9.824], [6.213, 3.573, -9.804], [1.554, 0.962, -9.666], [3.071, 3.562, -9.606], [9.356, 3.561, -9.605], [10.872, 6.302, -9.598], [7.743, 0.882, -9.577], [4.682, 0.883, -9.575], [4.656, 6.278, -7.81], [7.767, 6.278, -7.81], [6.212, 3.58, -7.794], [1.553, 0.919, -7.732], [10.871, 6.298, -7.704], [3.095, 3.577, -7.7], [9.329, 3.577, -7.7], [7.748, 0.886, -7.694], [4.676, 0.887, -7.693], [6.212, 5.38, -7.259], [4.67, 8.056, -7.198], [7.755, 8.056, -7.198], [3.121, 5.385, -7.191], [9.303, 5.386, -7.191], [7.754, 2.698, -7.179], [4.67, 2.699, -7.179], [1.554, 2.687, -7.13], [10.871, 8.067, -7.111], [0.006, -0.007, -5.268], [10.872, 2.688, -5.235], [12.432, 5.383, -5.265], [7.76, 8.062, -5.269], [4.665, 2.695, -5.259], [6.213, 5.38, -5.296], [10.871, 8.068, -5.228], [7.76, 2.695, -5.259], [9.31, 5.383, -5.265], [7.773, 0.898, -4.689], [9.314, 3.59, -4.69], [10.871, 6.267, -4.688], [1.553, 0.89, -4.688], [3.11, 3.59, -4.69], [4.666, 6.273, -4.698], [4.65, 0.898, -4.689], [6.212, 3.595, -4.694], [7.757, 6.273, -4.698], [7.765, 0.897, -2.781], [9.318, 3.586, -2.781], [10.871, 6.276, -2.781], [1.553, 0.897, -2.781], [3.106, 3.586, -2.781], [4.659, 6.276, -2.781], [4.659, 0.897, -2.781], [6.212, 3.586, -2.781], [7.765, 6.276, -2.781], [0.0, 0.0, -2.193], [10.871, 2.69, -2.193], [12.424, 5.38, -2.193], [7.765, 8.069, -2.193], [4.659, 2.69, -2.193], [6.212, 5.38, -2.193], [10.871, 8.069, -2.193], [7.765, 2.69, -2.193], [9.318, 5.38, -2.193], [0.0, 0.0, -0.294], [10.871, 2.69, -0.294], [12.424, 5.38, -0.294], [7.765, 8.069, -0.294], [4.659, 2.69, -0.294], [6.212, 5.38, -0.294], [10.871, 8.069, -0.294], [7.765, 2.69, -0.294], [9.318, 5.38, -0.294], [7.765, 0.897, 0.294], [9.318, 3.586, 0.294], [10.871, 6.276, 0.294], [1.553, 0.897, 0.294], [3.106, 3.586, 0.294], [4.659, 6.276, 0.294], [4.659, 0.897, 0.294], [6.212, 3.586, 0.294], [7.765, 6.276, 0.294], [7.765, 0.897, 2.193], [9.318, 3.586, 2.193], [10.871, 6.276, 2.193], [1.553, 0.897, 2.193], [3.106, 3.586, 2.193], [4.659, 6.276, 2.193], [4.659, 0.897, 2.193], [6.212, 3.586, 2.193], [7.765, 6.276, 2.193], [0.0, 0.0, 2.781], [10.871, 2.69, 2.781], [12.424, 5.38, 2.781], [7.765, 8.069, 2.781], [4.659, 2.69, 2.781], [6.212, 5.38, 2.781], [10.871, 8.069, 2.781], [7.765, 2.69, 2.781], [9.318, 5.38, 2.781], [0.003, 0.008, 4.668], [10.863, 2.698, 4.674], [12.421, 5.38, 4.666], [7.771, 8.069, 4.672], [4.662, 2.681, 4.67], [6.218, 5.375, 4.669], [10.867, 8.069, 4.674], [7.77, 2.693, 4.67], [9.318, 5.372, 4.672], [7.76, 0.903, 5.277], [9.309, 3.59, 5.333], [10.862, 6.273, 5.284], [1.561, 0.906, 5.271], [3.108, 3.583, 5.263], [4.662, 6.278, 5.254], [4.659, 0.892, 5.306], [6.216, 3.577, 5.282], [7.772, 6.272, 5.284], [4.668, 6.282, 7.118], [3.11, 3.588, 7.132], [1.569, 0.922, 7.145], [7.754, 0.912, 7.155], [6.219, 3.563, 7.161], [7.778, 6.264, 7.165], [10.853, 6.267, 7.166], [4.66, 0.881, 7.202], [9.299, 3.599, 7.248], [9.328, 0.024, 7.707], [12.427, 5.38, 7.72], [6.216, 5.361, 7.731], [4.653, 2.697, 7.785], [7.74, 8.048, 7.791], [10.896, 8.048, 7.798], [1.575, 2.712, 7.802], [7.739, 2.672, 7.883], [9.314, 5.404, 7.897], [9.295, 0.02, 9.534], [3.135, 5.388, 9.558], [6.2, 5.346, 9.571], [4.648, 2.666, 9.648], [7.758, 7.988, 9.663], [10.9, 2.796, 9.677], [10.903, 8.016, 9.676], [7.715, 2.634, 9.819], [9.308, 5.402, 9.845], [4.681, 6.3, 10.031], [4.663, 0.839, 10.098], [1.514, 0.98, 10.219], [9.3, 3.56, 10.252], [3.166, 3.671, 10.361], [7.802, 0.795, 10.395], [10.971, 6.225, 10.4], [6.134, 3.616, 10.401], [7.65, 6.224, 10.406], [4.663, 6.501, 11.482], [2.15, 1.121, 11.546], [4.54, 0.749, 12.159], [7.024, 4.651, 12.195], [11.645, 4.791, 12.196], [9.332, 0.697, 12.215], [4.633, 3.439, 12.27], [11.669, 7.44, 12.275], [9.351, 3.496, 12.344], [7.015, 7.238, 12.488], [6.966, 1.944, 13.479], [2.332, 1.976, 13.511], [9.36, 5.962, 13.517], [4.646, 5.981, 13.547], [5.621, 0.002, 14.095], [6.022, 4.027, 14.154], [7.934, 4.016, 14.167], [3.303, 4.039, 14.172], [10.737, 4.051, 14.174], [8.352, -0.002, 14.186], [3.708, -0.006, 14.191], [0.946, -0.01, 14.221], [4.686, 2.095, 14.78], [9.301, 2.089, 14.792], [11.652, 6.15, 14.816], [7.006, 6.104, 14.841], [9.329, 4.696, 16.032], [6.986, 0.669, 16.032], [4.665, 4.691, 16.065], [2.336, 0.658, 16.057], [2.338, 3.381, 16.191], [4.665, 7.411, 16.205], [6.995, 3.366, 16.182], [9.333, 7.412, 16.181], [9.323, 1.955, 17.458], [11.652, 5.991, 17.464], [4.669, 1.953, 17.455], [7.001, 5.985, 17.474], [5.665, 4.041, 18.082], [7.989, 8.077, 18.078], [10.314, 4.043, 18.079], [12.634, 8.081, 18.075], [3.667, 4.042, 18.085], [6.009, 8.076, 18.083], [8.336, 4.042, 18.078], [10.667, 8.08, 18.077], [4.667, 6.105, 18.719], [2.337, 2.073, 18.711], [9.328, 6.108, 18.72], [6.998, 2.074, 18.709], [11.653, 4.677, 20.057], [9.326, 0.639, 20.041], [6.999, 4.676, 20.058], [4.667, 0.638, 20.038], [4.668, 3.352, 20.044], [6.996, 7.386, 20.053], [9.328, 3.37, 20.064], [11.659, 7.387, 20.052], [2.335, 2.074, 21.371], [4.667, 6.098, 21.372], [7.0, 2.072, 21.37], [9.327, 6.113, 21.397], [8.366, 4.072, 22.066], [10.667, 8.079, 21.995], [3.671, 4.046, 21.998], [6.004, 8.072, 22.001], [5.664, 4.046, 22.0], [7.986, 8.08, 21.997], [10.286, 4.073, 22.068], [12.65, 8.073, 22.002], [7.01, 5.988, 22.719], [4.668, 1.966, 22.664], [11.644, 5.988, 22.718], [9.327, 1.978, 22.649]]}, "structure_relaxed_in_r2scan": {"lattice_angstrom": [[9.318, 0.0, 0.0], [4.659, 8.069, 0.0], [-1.665, 3.113, 38.521]], "species": ["Mo", "Mo", "Mo", "Mo", "Mo", "Mo", "Mo", "Mo", "Mo", "Mo", "Mo", "Mo", "B", "B", "B", "B", "B", "B", "B", "B", "B", "Mo", "Mo", "Mo", "Al", "Al", "Al", "Al", "Al", "Al", "Al", "Al", "Al", "N", "N", "N", "N", "N", "N", "N", "N", "N", "Al", "Al", "Al", "Al", "Al", "Al", "Al", "Al", "Al", "N", "N", "N", "N", "N", "N", "N", "N", "N", "Al", "Al", "Al", "Al", "Al", "Al", "Al", "Al", "Al", "N", "N", "N", "N", "N", "N", "N", "N", "N", "Al", "Al", "Al", "Al", "Al", "Al", "Al", "Al", "Al", "N", "N", "N", "N", "N", "N", "N", "N", "N", "Al", "Al", "Al", "Al", "Al", "Al", "Al", "Al", "Al", "N", "N", "N", "N", "N", "N", "N", "N", "N", "Al", "Al", "Al", "Al", "Al", "Al", "Al", "Al", "Al", "N", "N", "N", "N", "N", "N", "N", "N", "N", "Al", "Al", "Al", "Al", "Al", "Al", "Al", "Al", "Al", "N", "N", "N", "N", "N", "N", "N", "N", "N", "Al", "Al", "Al", "Al", "Al", "Al", "Al", "Al", "Al", "N", "N", "N", "N", "N", "N", "N", "N", "N", "Al", "Al", "Al", "Al", "Al", "Al", "Al", "Al", "Al", "N", "N", "N", "N", "N", "N", "N", "N", "N", "B", "B", "Mo", "Mo", "Mo", "Mo", "Mo", "Mo", "Mo", "Mo", "Mo", "Mo", "Mo", "Mo", "B", "B", "B", "B", "B", "B", "B", "B", "Mo", "Mo", "Mo", "Mo", "Mo", "Mo", "Mo", "Mo", "Mo", "Mo", "Mo", "Mo", "Mo", "Mo", "Mo", "Mo", "B", "B", "B", "B", "B", "B", "B", "B", "Mo", "Mo", "Mo", "Mo", "Mo", "Mo", "Mo", "Mo", "Mo", "Mo", "Mo", "Mo", "Mo", "Mo", "Mo", "Mo", "B", "B", "B", "B", "B", "B", "B", "B", "Mo", "Mo", "Mo", "Mo"], "cartesian_positions_angstrom": [[6.206, 4.182, -14.639], [3.898, 0.163, -14.653], [8.508, 0.153, -14.65], [10.865, 4.234, -14.642], [6.203, 1.454, -14.509], [8.546, 5.48, -14.494], [3.865, 5.476, -14.496], [1.547, 1.466, -14.27], [6.201, 6.962, -13.248], [10.86, 7.028, -13.145], [3.719, 2.818, -13.047], [8.691, 2.809, -13.052], [5.294, 4.824, -12.678], [7.125, 4.825, -12.675], [7.615, 0.772, -12.612], [4.795, 0.78, -12.623], [3.029, 0.676, -12.606], [9.38, 0.668, -12.605], [9.963, 4.881, -12.561], [11.761, 4.886, -12.561], [10.863, 3.372, -12.525], [6.21, 2.789, -12.238], [8.484, 6.672, -12.184], [3.916, 6.669, -12.18], [6.213, 5.35, -10.544], [6.213, -0.002, -10.382], [10.87, 2.718, -10.384], [9.316, 0.103, -10.233], [3.108, 0.105, -10.23], [4.579, 2.643, -10.207], [7.848, 2.646, -10.213], [12.334, 5.315, -10.19], [9.408, 5.32, -10.196], [4.65, 6.277, -9.801], [7.773, 6.28, -9.801], [6.213, 3.566, -9.761], [1.552, 0.955, -9.669], [3.072, 3.562, -9.6], [9.353, 3.567, -9.601], [10.871, 6.289, -9.58], [7.752, 0.888, -9.587], [4.674, 0.886, -9.586], [4.658, 6.275, -7.834], [7.767, 6.278, -7.834], [6.211, 3.58, -7.818], [1.551, 0.92, -7.759], [10.87, 6.294, -7.718], [3.096, 3.578, -7.721], [9.329, 3.578, -7.722], [7.751, 0.889, -7.727], [4.674, 0.887, -7.726], [6.213, 5.381, -7.243], [4.668, 8.056, -7.189], [7.753, 8.058, -7.189], [3.121, 5.386, -7.173], [9.301, 5.385, -7.172], [7.754, 2.698, -7.168], [4.669, 2.695, -7.168], [1.554, 2.687, -7.125], [10.872, 8.071, -7.117], [0.005, -0.006, -5.28], [10.87, 2.687, -5.244], [12.433, 5.382, -5.271], [7.76, 8.062, -5.28], [4.665, 2.695, -5.27], [6.211, 5.38, -5.308], [10.87, 8.07, -5.244], [7.76, 2.694, -5.27], [9.309, 5.384, -5.271], [7.772, 0.897, -4.679], [9.313, 3.59, -4.678], [10.872, 6.27, -4.678], [1.554, 0.89, -4.678], [3.11, 3.589, -4.678], [4.666, 6.275, -4.686], [4.651, 0.899, -4.679], [6.213, 3.595, -4.684], [7.756, 6.274, -4.686], [7.765, 0.897, -2.781], [9.318, 3.586, -2.781], [10.871, 6.276, -2.781], [1.553, 0.897, -2.781], [3.106, 3.586, -2.781], [4.659, 6.276, -2.781], [4.659, 0.897, -2.781], [6.212, 3.586, -2.781], [7.765, 6.276, -2.781], [0.0, 0.0, -2.193], [10.871, 2.69, -2.193], [12.424, 5.38, -2.193], [7.765, 8.069, -2.193], [4.659, 2.69, -2.193], [6.212, 5.38, -2.193], [10.871, 8.069, -2.193], [7.765, 2.69, -2.193], [9.318, 5.38, -2.193], [0.0, 0.0, -0.294], [10.871, 2.69, -0.294], [12.424, 5.38, -0.294], [7.765, 8.069, -0.294], [4.659, 2.69, -0.294], [6.212, 5.38, -0.294], [10.871, 8.069, -0.294], [7.765, 2.69, -0.294], [9.318, 5.38, -0.294], [7.765, 0.897, 0.294], [9.318, 3.586, 0.294], [10.871, 6.276, 0.294], [1.553, 0.897, 0.294], [3.106, 3.586, 0.294], [4.659, 6.276, 0.294], [4.659, 0.897, 0.294], [6.212, 3.586, 0.294], [7.765, 6.276, 0.294], [7.765, 0.897, 2.193], [9.318, 3.586, 2.193], [10.871, 6.276, 2.193], [1.553, 0.897, 2.193], [3.106, 3.586, 2.193], [4.659, 6.276, 2.193], [4.659, 0.897, 2.193], [6.212, 3.586, 2.193], [7.765, 6.276, 2.193], [0.0, 0.0, 2.781], [10.871, 2.69, 2.781], [12.424, 5.38, 2.781], [7.765, 8.069, 2.781], [4.659, 2.69, 2.781], [6.212, 5.38, 2.781], [10.871, 8.069, 2.781], [7.765, 2.69, 2.781], [9.318, 5.38, 2.781], [0.003, 0.009, 4.683], [10.865, 2.696, 4.686], [12.421, 5.384, 4.676], [7.769, 8.07, 4.684], [4.66, 2.682, 4.677], [6.215, 5.374, 4.678], [10.87, 8.068, 4.684], [7.768, 2.692, 4.683], [9.315, 5.372, 4.68], [7.76, 0.902, 5.271], [9.311, 3.59, 5.305], [10.862, 6.272, 5.276], [1.562, 0.906, 5.263], [3.11, 3.589, 5.252], [4.661, 6.278, 5.248], [4.663, 0.894, 5.285], [6.21, 3.577, 5.266], [7.768, 6.271, 5.265], [4.662, 6.284, 7.132], [3.114, 3.596, 7.137], [1.578, 0.922, 7.161], [7.756, 0.907, 7.174], [6.214, 3.564, 7.164], [7.779, 6.256, 7.162], [10.85, 6.271, 7.18], [4.669, 0.881, 7.194], [9.291, 3.602, 7.236], [9.333, 0.017, 7.68], [12.423, 5.385, 7.724], [6.209, 5.362, 7.715], [4.651, 2.693, 7.769], [7.769, 8.038, 7.735], [10.886, 8.051, 7.785], [1.569, 2.733, 7.739], [7.734, 2.679, 7.832], [9.312, 5.398, 7.858], [9.33, 0.049, 9.545], [3.123, 5.396, 9.595], [6.191, 5.35, 9.583], [4.637, 2.662, 9.661], [7.784, 7.989, 9.633], [10.902, 2.794, 9.642], [10.904, 8.036, 9.704], [7.715, 2.628, 9.803], [9.288, 5.392, 9.846], [4.672, 6.314, 10.062], [4.653, 0.85, 10.148], [1.616, 0.978, 9.997], [9.299, 3.547, 10.225], [3.147, 3.661, 10.337], [7.821, 0.81, 10.286], [10.939, 6.226, 10.377], [6.127, 3.615, 10.366], [7.646, 6.232, 10.352], [4.663, 6.453, 11.526], [1.777, 1.039, 11.453], [4.542, 0.636, 12.22], [6.947, 4.575, 12.242], [11.525, 4.63, 12.231], [9.062, 0.575, 12.413], [4.553, 3.404, 12.312], [11.475, 7.31, 12.361], [9.233, 3.403, 12.366], [6.885, 7.22, 12.465], [6.828, 1.858, 13.562], [2.187, 1.845, 13.514], [9.235, 5.888, 13.542], [4.536, 5.874, 13.575], [5.503, -0.098, 14.2], [5.931, 3.946, 14.198], [7.832, 3.916, 14.224], [3.15, 3.919, 14.194], [10.593, 3.924, 14.215], [8.222, -0.143, 14.293], [3.566, -0.104, 14.215], [0.846, -0.125, 14.29], [4.518, 1.99, 14.792], [9.199, 1.984, 14.851], [11.517, 6.034, 14.834], [6.879, 6.018, 14.841], [9.204, 4.584, 16.063], [6.858, 0.568, 16.072], [4.542, 4.57, 16.062], [2.215, 0.557, 16.086], [2.204, 3.276, 16.25], [4.537, 7.291, 16.286], [6.865, 3.272, 16.247], [9.197, 7.308, 16.243], [9.192, 1.856, 17.514], [11.53, 5.872, 17.515], [4.545, 1.856, 17.497], [6.881, 5.894, 17.508], [5.54, 3.949, 18.11], [7.865, 7.985, 18.114], [10.183, 3.945, 18.112], [12.514, 7.983, 18.113], [3.545, 3.94, 18.109], [5.879, 7.977, 18.116], [8.205, 3.942, 18.107], [10.53, 7.976, 18.109], [4.539, 6.004, 18.752], [2.205, 1.972, 18.741], [9.196, 6.01, 18.753], [6.867, 1.965, 18.745], [11.52, 4.57, 20.084], [9.202, 0.532, 20.082], [6.873, 4.572, 20.084], [4.538, 0.535, 20.085], [4.535, 3.258, 20.07], [6.859, 7.281, 20.068], [9.186, 3.275, 20.096], [11.527, 7.285, 20.07], [2.206, 1.968, 21.406], [4.533, 5.992, 21.399], [6.869, 1.964, 21.406], [9.194, 5.984, 21.424], [8.231, 3.968, 22.105], [10.534, 7.973, 22.014], [3.538, 3.95, 22.018], [5.863, 7.962, 22.03], [5.542, 3.946, 22.017], [7.858, 7.975, 22.014], [10.16, 3.968, 22.102], [12.536, 7.959, 22.03], [6.881, 5.893, 22.728], [4.539, 1.865, 22.662], [11.51, 5.892, 22.722], [9.2, 1.858, 22.665]]}}, {"contact_face": "(110)", "contact_strains_percent": [4.9, -0.1], "area_angstrom2": 58.5, "formula": "Al63B26Mo46N63", "electron_barrier_eV": 2.33, "hole_barrier_eV": 3.27, "interface_energy_J_per_m2": 2.95, "rough_electron_barrier_at_the_opposite_face_eV": 2.61, "k_mesh": [4, 4, 1], "largest_force_eV_per_angstrom": 0.094, "relaxation_settled": true, "thickest_mixed_layer_angstrom": 0.0, "contact_atoms": 72, "contact_atoms_over_3.6_angstrom_from_the_semiconductors": 51, "structure_from_the_learned_potential": {"lattice_angstrom": [[6.212, 5.38, 0.0], [-7.765, 2.69, 0.0], [-4.726, 0.193, 38.113]], "species": ["Mo", "Mo", "Mo", "Mo", "Mo", "Mo", "Mo", "Mo", "Mo", "B", "B", "B", "B", "B", "B", "B", "Mo", "Al", "Al", "Al", "Al", "Al", "Al", "Al", "N", "N", "N", "N", "N", "N", "N", "Al", "Al", "Al", "Al", "Al", "Al", "Al", "N", "N", "N", "N", "N", "N", "N", "Al", "Al", "Al", "Al", "Al", "Al", "Al", "N", "N", "N", "N", "N", "N", "N", "Al", "Al", "Al", "Al", "Al", "Al", "Al", "N", "N", "N", "N", "N", "N", "N", "Al", "Al", "Al", "Al", "Al", "Al", "Al", "N", "N", "N", "N", "N", "N", "N", "Al", "Al", "Al", "Al", "Al", "Al", "Al", "N", "N", "N", "N", "N", "N", "N", "Al", "Al", "Al", "Al", "Al", "Al", "Al", "N", "N", "N", "N", "N", "N", "N", "Al", "Al", "Al", "Al", "Al", "Al", "Al", "N", "N", "N", "N", "N", "N", "N", "Al", "Al", "Al", "Al", "Al", "Al", "Al", "N", "N", "N", "N", "N", "N", "N", "B", "Mo", "Mo", "Mo", "Mo", "Mo", "Mo", "Mo", "Mo", "Mo", "B", "B", "B", "B", "B", "B", "Mo", "Mo", "Mo", "Mo", "Mo", "Mo", "Mo", "Mo", "Mo", "Mo", "Mo", "Mo", "B", "B", "B", "B", "B", "B", "Mo", "Mo", "Mo", "Mo", "Mo", "Mo", "Mo", "Mo", "Mo", "Mo", "Mo", "Mo", "B", "B", "B", "B", "B", "B", "Mo", "Mo", "Mo"], "cartesian_positions_angstrom": [[-3.076, 3.254, -14.49], [1.691, 4.092, -14.478], [-1.445, 7.652, -14.436], [-3.454, 5.892, -14.317], [1.144, 6.75, -14.181], [-0.444, 2.338, -14.057], [-0.9, 4.871, -12.953], [-5.75, 4.01, -12.912], [3.61, 6.106, -12.921], [-2.563, 7.163, -12.573], [-0.144, 0.524, -12.508], [0.912, 3.41, -12.492], [-3.361, 4.358, -12.489], [-3.973, 2.629, -12.474], [1.338, 5.122, -12.439], [-2.187, 2.975, -12.432], [3.108, 3.623, -12.057], [6.188, 5.384, -10.355], [0.056, 5.348, -10.312], [-4.642, 2.714, -10.272], [-1.593, 2.704, -10.278], [-3.023, 5.323, -10.242], [1.468, 2.64, -10.23], [3.079, 5.473, -10.182], [3.112, 3.583, -9.742], [-1.503, 6.272, -9.72], [-6.224, 3.554, -9.682], [-0.034, 3.572, -9.663], [-1.542, 0.923, -9.666], [1.527, 6.319, -9.64], [-3.11, 3.577, -9.595], [3.11, 3.583, -7.767], [-1.536, 6.279, -7.771], [-6.213, 3.574, -7.752], [-1.542, 0.905, -7.744], [-0.014, 3.586, -7.74], [1.537, 6.289, -7.728], [-3.106, 3.58, -7.706], [1.558, 2.688, -7.203], [3.104, 5.376, -7.204], [-3.1, 5.393, -7.195], [-1.552, 8.063, -7.181], [-0.004, 5.376, -7.171], [-4.666, 2.693, -7.152], [-1.55, 2.685, -7.151], [-4.662, 2.692, -5.251], [-3.102, 5.387, -5.27], [-1.55, 2.687, -5.251], [-0.001, 5.378, -5.261], [0.0, -0.003, -5.267], [1.555, 2.689, -5.273], [3.106, 5.377, -5.273], [-6.217, 3.589, -4.686], [3.106, 3.586, -4.694], [-3.106, 3.592, -4.688], [-1.552, 6.276, -4.685], [-1.555, 0.891, -4.688], [0.005, 3.584, -4.686], [1.555, 6.273, -4.688], [-6.212, 3.586, -2.781], [3.106, 3.586, -2.781], [-3.106, 3.586, -2.781], [-1.553, 6.276, -2.781], [-1.553, 0.897, -2.781], [0.0, 3.586, -2.781], [1.553, 6.276, -2.781], [-4.659, 2.69, -2.193], [-3.106, 5.38, -2.193], [-1.553, 2.69, -2.193], [0.0, 5.38, -2.193], [0.0, 0.0, -2.193], [1.553, 2.69, -2.193], [3.106, 5.38, -2.193], [-4.659, 2.69, -0.294], [-3.106, 5.38, -0.294], [-1.553, 2.69, -0.294], [0.0, 5.38, -0.294], [0.0, 0.0, -0.294], [1.553, 2.69, -0.294], [3.106, 5.38, -0.294], [-6.212, 3.586, 0.294], [3.106, 3.586, 0.294], [-3.106, 3.586, 0.294], [-1.553, 6.276, 0.294], [-1.553, 0.897, 0.294], [0.0, 3.586, 0.294], [1.553, 6.276, 0.294], [-6.212, 3.586, 2.193], [3.106, 3.586, 2.193], [-3.106, 3.586, 2.193], [-1.553, 6.276, 2.193], [-1.553, 0.897, 2.193], [0.0, 3.586, 2.193], [1.553, 6.276, 2.193], [-4.659, 2.69, 2.781], [-3.106, 5.38, 2.781], [-1.553, 2.69, 2.781], [0.0, 5.38, 2.781], [0.0, 0.0, 2.781], [1.553, 2.69, 2.781], [3.106, 5.38, 2.781], [-4.658, 2.69, 4.673], [-3.108, 5.377, 4.667], [-1.555, 2.687, 4.67], [0.001, 5.376, 4.665], [-0.007, 0.008, 4.678], [1.559, 2.693, 4.678], [3.116, 5.378, 4.672], [-6.213, 3.587, 5.276], [3.115, 3.589, 5.298], [-3.101, 3.586, 5.285], [-1.556, 6.274, 5.258], [-1.562, 0.906, 5.317], [-0.006, 3.583, 5.278], [1.56, 6.268, 5.267], [-1.565, 6.272, 7.124], [1.579, 6.266, 7.138], [-6.223, 3.587, 7.158], [-0.007, 3.576, 7.156], [-3.089, 3.586, 7.168], [3.117, 3.592, 7.195], [-1.576, 0.911, 7.227], [-4.65, 2.678, 7.732], [0.004, 5.391, 7.731], [-1.57, 8.042, 7.748], [1.548, 2.701, 7.757], [-3.079, 5.366, 7.809], [3.086, 5.373, 7.862], [-1.55, 2.724, 7.871], [0.026, 5.404, 9.546], [-4.676, 2.676, 9.573], [-1.598, 8.018, 9.61], [1.584, 2.739, 9.634], [-3.062, 5.339, 9.698], [-1.546, 2.774, 9.802], [3.102, 5.335, 9.8], [-6.262, 3.564, 10.016], [-1.536, 0.922, 10.201], [3.164, 3.507, 10.286], [0.094, 3.698, 10.364], [-1.481, 6.249, 10.373], [1.536, 6.321, 10.371], [-3.23, 3.557, 10.412], [-6.305, 3.689, 11.462], [0.283, 5.597, 12.105], [-4.362, 4.846, 12.164], [-1.302, 1.057, 12.231], [-3.95, 2.144, 12.241], [-2.246, 6.569, 12.408], [0.629, 2.95, 12.444], [2.975, 4.748, 13.419], [-6.325, 2.948, 13.484], [-1.777, 3.78, 13.472], [1.23, 6.326, 14.072], [0.63, 4.546, 14.099], [-3.43, 5.423, 14.113], [-4.057, 3.605, 14.136], [-0.31, 1.796, 14.191], [5.308, 5.402, 14.197], [-1.108, 6.098, 14.714], [-2.666, 1.625, 14.715], [2.038, 2.55, 14.765], [4.175, 4.292, 15.954], [-5.133, 2.495, 15.996], [-0.482, 3.391, 15.945], [0.03, 0.708, 16.166], [-3.09, 4.299, 16.126], [1.564, 5.207, 16.101], [-2.495, 1.581, 17.38], [2.164, 2.482, 17.381], [-0.944, 6.066, 17.379], [-4.176, 3.231, 17.994], [0.479, 4.134, 17.964], [5.129, 5.014, 17.982], [-3.29, 5.817, 17.981], [1.379, 6.706, 17.991], [-0.183, 2.239, 17.977], [-1.832, 3.866, 18.59], [2.824, 4.763, 18.597], [-6.493, 2.967, 18.615], [-4.322, 4.724, 19.944], [0.327, 5.627, 19.92], [-1.228, 1.144, 19.927], [-2.283, 6.531, 19.931], [-3.845, 2.05, 19.952], [0.834, 2.948, 19.913], [2.82, 4.766, 21.221], [-6.511, 2.965, 21.252], [-1.832, 3.865, 21.238], [1.346, 6.751, 21.929], [-0.178, 2.242, 21.817], [-3.286, 5.862, 21.884], [-4.233, 3.184, 21.926], [0.492, 4.137, 21.829], [5.086, 4.988, 21.883], [-2.56, 1.578, 22.573], [2.174, 2.474, 22.55], [-0.956, 6.094, 22.555]]}, "structure_relaxed_in_r2scan": {"lattice_angstrom": [[6.212, 5.38, 0.0], [-7.765, 2.69, 0.0], [-4.656, 0.229, 38.111]], "species": ["Mo", "Mo", "Mo", "Mo", "Mo", "Mo", "Mo", "Mo", "Mo", "B", "B", "B", "B", "B", "B", "B", "Mo", "Al", "Al", "Al", "Al", "Al", "Al", "Al", "N", "N", "N", "N", "N", "N", "N", "Al", "Al", "Al", "Al", "Al", "Al", "Al", "N", "N", "N", "N", "N", "N", "N", "Al", "Al", "Al", "Al", "Al", "Al", "Al", "N", "N", "N", "N", "N", "N", "N", "Al", "Al", "Al", "Al", "Al", "Al", "Al", "N", "N", "N", "N", "N", "N", "N", "Al", "Al", "Al", "Al", "Al", "Al", "Al", "N", "N", "N", "N", "N", "N", "N", "Al", "Al", "Al", "Al", "Al", "Al", "Al", "N", "N", "N", "N", "N", "N", "N", "Al", "Al", "Al", "Al", "Al", "Al", "Al", "N", "N", "N", "N", "N", "N", "N", "Al", "Al", "Al", "Al", "Al", "Al", "Al", "N", "N", "N", "N", "N", "N", "N", "Al", "Al", "Al", "Al", "Al", "Al", "Al", "N", "N", "N", "N", "N", "N", "N", "B", "Mo", "Mo", "Mo", "Mo", "Mo", "Mo", "Mo", "Mo", "Mo", "B", "B", "B", "B", "B", "B", "Mo", "Mo", "Mo", "Mo", "Mo", "Mo", "Mo", "Mo", "Mo", "Mo", "Mo", "Mo", "B", "B", "B", "B", "B", "B", "Mo", "Mo", "Mo", "Mo", "Mo", "Mo", "Mo", "Mo", "Mo", "Mo", "Mo", "Mo", "B", "B", "B", "B", "B", "B", "Mo", "Mo", "Mo"], "cartesian_positions_angstrom": [[-3.092, 3.201, -14.528], [1.626, 4.037, -14.494], [-1.534, 7.616, -14.472], [-3.5, 5.852, -14.336], [1.123, 6.698, -14.188], [-0.444, 2.272, -14.104], [-0.971, 4.812, -12.95], [-5.738, 3.959, -12.952], [3.57, 6.023, -12.972], [-2.528, 7.05, -12.526], [-0.005, 0.369, -12.497], [0.894, 3.342, -12.512], [-3.386, 4.286, -12.536], [-3.971, 2.547, -12.527], [1.288, 5.069, -12.456], [-2.2, 2.889, -12.492], [3.082, 3.584, -12.084], [6.2, 5.371, -10.333], [0.032, 5.359, -10.359], [-4.65, 2.721, -10.298], [-1.596, 2.708, -10.307], [-3.008, 5.325, -10.266], [1.467, 2.635, -10.219], [3.089, 5.466, -10.221], [3.111, 3.576, -9.747], [-1.512, 6.276, -9.67], [-6.221, 3.558, -9.643], [-0.036, 3.576, -9.655], [-1.538, 0.924, -9.662], [1.528, 6.311, -9.658], [-3.114, 3.58, -9.6], [3.114, 3.584, -7.792], [-1.538, 6.281, -7.771], [-6.209, 3.575, -7.752], [-1.54, 0.91, -7.764], [-0.015, 3.591, -7.759], [1.538, 6.288, -7.763], [-3.108, 3.582, -7.732], [1.56, 2.695, -7.194], [3.106, 5.377, -7.203], [-3.104, 5.391, -7.18], [-1.553, 8.07, -7.164], [0.001, 5.378, -7.162], [-4.661, 2.689, -7.146], [-1.552, 2.69, -7.147], [-4.66, 2.691, -5.259], [-3.104, 5.387, -5.275], [-1.551, 2.69, -5.26], [0.001, 5.38, -5.268], [-0.001, 0.0, -5.269], [1.556, 2.694, -5.281], [3.106, 5.378, -5.286], [-6.214, 3.592, -4.68], [3.106, 3.589, -4.685], [-3.105, 3.592, -4.678], [-1.551, 6.277, -4.678], [-1.557, 0.894, -4.68], [0.005, 3.586, -4.679], [1.557, 6.274, -4.68], [-6.212, 3.586, -2.781], [3.106, 3.586, -2.781], [-3.106, 3.586, -2.781], [-1.553, 6.276, -2.781], [-1.553, 0.897, -2.781], [0.0, 3.586, -2.781], [1.553, 6.276, -2.781], [-4.659, 2.69, -2.193], [-3.106, 5.38, -2.193], [-1.553, 2.69, -2.193], [0.0, 5.38, -2.193], [0.0, 0.0, -2.193], [1.553, 2.69, -2.193], [3.106, 5.38, -2.193], [-4.659, 2.69, -0.294], [-3.106, 5.38, -0.294], [-1.553, 2.69, -0.294], [0.0, 5.38, -0.294], [0.0, 0.0, -0.294], [1.553, 2.69, -0.294], [3.106, 5.38, -0.294], [-6.212, 3.586, 0.294], [3.106, 3.586, 0.294], [-3.106, 3.586, 0.294], [-1.553, 6.276, 0.294], [-1.553, 0.897, 0.294], [0.0, 3.586, 0.294], [1.553, 6.276, 0.294], [-6.212, 3.586, 2.193], [3.106, 3.586, 2.193], [-3.106, 3.586, 2.193], [-1.553, 6.276, 2.193], [-1.553, 0.897, 2.193], [0.0, 3.586, 2.193], [1.553, 6.276, 2.193], [-4.659, 2.69, 2.781], [-3.106, 5.38, 2.781], [-1.553, 2.69, 2.781], [0.0, 5.38, 2.781], [0.0, 0.0, 2.781], [1.553, 2.69, 2.781], [3.106, 5.38, 2.781], [-4.662, 2.691, 4.681], [-3.112, 5.379, 4.676], [-1.558, 2.689, 4.678], [-0.003, 5.378, 4.672], [-0.011, 0.009, 4.686], [1.554, 2.695, 4.688], [3.112, 5.379, 4.681], [-6.218, 3.588, 5.265], [3.112, 3.592, 5.287], [-3.105, 3.588, 5.272], [-1.558, 6.276, 5.25], [-1.564, 0.908, 5.301], [-0.009, 3.588, 5.267], [1.555, 6.271, 5.256], [-1.57, 6.276, 7.132], [1.572, 6.268, 7.142], [-6.232, 3.59, 7.164], [-0.012, 3.582, 7.162], [-3.094, 3.587, 7.171], [3.112, 3.595, 7.204], [-1.58, 0.916, 7.227], [-4.66, 2.681, 7.71], [-0.0, 5.398, 7.717], [-1.578, 8.048, 7.73], [1.541, 2.702, 7.731], [-3.087, 5.368, 7.777], [3.083, 5.382, 7.827], [-1.553, 2.724, 7.833], [0.017, 5.413, 9.561], [-4.677, 2.686, 9.574], [-1.609, 8.029, 9.62], [1.563, 2.744, 9.633], [-3.078, 5.342, 9.694], [-1.548, 2.776, 9.801], [3.099, 5.348, 9.798], [-6.261, 3.573, 10.016], [-1.544, 0.932, 10.192], [3.142, 3.518, 10.22], [0.084, 3.701, 10.317], [-1.508, 6.255, 10.316], [1.534, 6.332, 10.355], [-3.218, 3.556, 10.344], [-6.398, 3.717, 11.464], [0.365, 5.601, 12.145], [-4.346, 4.892, 12.19], [-1.257, 1.029, 12.263], [-3.91, 2.146, 12.245], [-2.199, 6.521, 12.372], [0.614, 2.97, 12.461], [2.956, 4.743, 13.401], [-6.293, 2.948, 13.483], [-1.779, 3.796, 13.464], [1.273, 6.343, 14.094], [0.67, 4.536, 14.115], [-3.408, 5.411, 14.136], [-4.034, 3.59, 14.132], [-0.257, 1.774, 14.221], [5.379, 5.372, 14.199], [-1.05, 6.102, 14.723], [-2.606, 1.595, 14.724], [2.063, 2.528, 14.754], [4.22, 4.275, 15.925], [-5.089, 2.481, 15.981], [-0.443, 3.373, 15.924], [0.04, 0.687, 16.194], [-3.062, 4.272, 16.14], [1.594, 5.192, 16.097], [-2.456, 1.567, 17.4], [2.204, 2.465, 17.401], [-0.902, 6.045, 17.404], [-4.15, 3.204, 17.987], [0.5, 4.104, 17.955], [5.14, 4.97, 17.967], [-3.256, 5.818, 17.949], [1.425, 6.702, 17.968], [-0.147, 2.242, 17.96], [-1.8, 3.845, 18.579], [2.85, 4.744, 18.583], [-6.466, 2.941, 18.594], [-4.297, 4.716, 19.908], [0.383, 5.62, 19.902], [-1.198, 1.126, 19.888], [-2.296, 6.513, 19.922], [-3.836, 2.032, 19.942], [0.846, 2.921, 19.906], [2.87, 4.74, 21.2], [-6.48, 2.951, 21.218], [-1.813, 3.837, 21.21], [1.367, 6.742, 21.906], [-0.168, 2.221, 21.801], [-3.269, 5.84, 21.884], [-4.216, 3.193, 21.9], [0.496, 4.123, 21.798], [5.112, 4.972, 21.872], [-2.514, 1.576, 22.526], [2.186, 2.487, 22.518], [-0.926, 6.054, 22.493]]}}], "notes_on_the_results": {"notes": ["the search could add or remove atoms at the chemical potentials given, as if from a reservoir, and the interface energy includes what that gained; had the two crystals been their only source, with pure elements left over, the same cells would give 3.16 J/m², or less if those elements reacted in turn"]}, "run_times": ["structure search with the learned potential PET-MAD, 5 runs (132 to 260 atoms): 759 to 1,262 s each on 16 vCPUs (AMD EPYC).", "r²SCAN relaxation in our DFT code, 4 runs (132 to 260 atoms): 185 to 782 s each on 16 vCPUs (AMD EPYC).", "r²SCAN single point in our DFT code (132 atoms): 266 s on 16 vCPUs (AMD EPYC).", "r²SCAN single point in our DFT code, 3 runs (198 to 260 atoms): 220 to 638 s each on 16 vCPUs (AMD EPYC)."]}